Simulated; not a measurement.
{"fragment": "SiH2CH3", "formula": "SiCH5", "covered_by": "CH3*, 6 in the cell, or 5.2 a nm²", "face": "NiSi(111)", "about": "Part of a network of reactions for the thermal atomic layer deposition of NiSi on itself. The slab was cut from the crystal at rev-vdW-DF2's lattice (a = 5.156, b = 3.364, c = 5.600 Å), and is 8.2 Å thick, with its lowest 57% of atoms held and Ni and Si outermost. In rev-vdW-DF2 it had the lowest surface energy, by only 1 to 3%, of 39 endings of 9 low-index faces that aren't polar, each in its smallest cell, at chemical potentials midway between those of the film's equilibria with its two neighbouring solids. In rev-vdW-DF2's tests of this slab with Cl, CO and an adatom, a finer k-mesh than the energies' moved an energy of adsorption by up to 0.01 eV (0.8%), a wider cell (where the site was the same) by 0.009 eV (0.7%), and more held layers by 0.03 eV (2.3%), where the percentages are of those energies' mean size.", "method": "Plane-wave PAW DFT in our DFT code. rev-vdW-DF2 made the structures and vibrations, from starts that learned potentials proposed, and r²SCAN+rVV10, optB88-vdW and RPBE are single points on those structures. optB88-vdW is close kin to rev-vdW-DF2, so their agreement shows little. RPBE has no dispersion, so it binds large fragments too weakly, to the slab and to each other. A star marks what is adsorbed. Energies are electronic, with no zero-point energy unless they say so. PET-MAD ran with D3 dispersion. The slab is Ni42Si48, with its lowest 51 atoms held, in a cell of 1.16 nm² by 25 Å, with a dipole correction. Its k-mesh is 2×2 shifted for structures and 3×3 shifted for energies, which are extrapolated from a Gaussian smearing of 0.2 eV. Each energy had a search for lower electronic states. rev-vdW-DF2's also tested for a magnet, and the other methods have spin only where it found one. In a bond or a structure the slab's atoms are marked (s) and the layer's (l), and z is from the slab's highest atom under the layer alone. Atoms count as bonded within 1.22 times the sum of their covalent radii plus 0.1 Å, and hollows of different stacking aren't told apart. Wavenumbers are with the slab held still, so by the reduced mass the stretch of a bond to one of its atoms is too low, by up to about half where that atom is much the lighter. The layer is held still too, so the stretch of a heavy atom's bond to one of its light atoms can be several times too low. The layer's copies are spectators, and whatever the equation names is added to them. Every structure has that same count, which stay whole on the slab but are arranged anew, and its energy is taken against the layer alone, as its own search arranged it, which needn't be the lowest way. What is added can squeeze the spectators into the rest of a small cell, which can cost more than on a wide face at this coverage. Only a metal atom that is added, bare or in a complex, may bond to spectators, and not if one of its ligands is their like. Any other bond to one counts as another species, and so as another step. Whether such a layer would form, or last at a process's temperature, isn't tested here.", "the_layer_alone_in_rev-vdW-DF2": {"copies_by_their_bonds": {"C to 1 Si": 6}}, "known_errors": ["Against 9 binding energies of H, O and small molecules on Ru, Rh and Ir, derived from measurements, the mean absolute error was 0.33 eV (29% of the mean size) in rev-vdW-DF2, 0.49 (43%) in r²SCAN+rVV10, 0.33 (29%) in optB88-vdW and 0.29 (25%) in RPBE. In rev-vdW-DF2, all of them were too strong. RPBE's error is mostly that of NH₃ and two alkanes, which it binds too weakly or not at all. In rev-vdW-DF2, 7 differences between them of over 0.2 eV (0.61 on average) were 25% off, and 100% had the right sign. So rev-vdW-DF2 missed our pass mark (0.2 eV and 25%, with differences under 50% off and 85% right in sign). Trends between faces are barely tested. No measured case had a halogen, a precursor or a large ligand, or was on Mo or a compound.", "That check is of clean faces. Among spectators only two values were checked, water's binding among O on Ru and CO's barrier to burning among O on Rh (with 0.44 of a layer, against the measured 0.5), and the mean absolute error was 0.18 eV (20% of the mean size) in rev-vdW-DF2, 0.33 (37%) in r²SCAN+rVV10, 0.18 (21%) in optB88-vdW and 0.27 (30%) in RPBE. These are too few for a pass.", "A lower arrangement may exist. A fragment that is no step's reactant has seldom had such a start.", "Of 161 random states and tops on covered faces, a search twice as long from another seed found one lower by over 0.1 eV for 29 (18%), by 1.12 eV at most, and only a higher one for 25. It found one for 1 of the 2 that had none.", "In 14 random cases with no spin in the narrower cells, VASP's r²SCAN+rVV10 gave the saddles' heights over their two ends within 0.008 eV of this program's on average (1.0% of their mean size), and 0.04 eV at worst."], "search": "The learned potential PET-MAD relaxed 62 starts, and then 32 changes to the lowest. Some were set aside, as it broke up (1 start). Another learned potential relaxed the lowest again. DFT relaxed 5 of the proposed structures.", "reaction": "CH4(g) + SiH4(g) → SiH2CH3* + 1.5 H2(g)", "its_energy_eV": {"covered": {"rev-vdW-DF2": -0.15, "r²SCAN+rVV10": -0.28, "optB88-vdW": -0.09, "RPBE": 0.9, "range": "1.18 eV, 332% of their mean size (0.19 eV without RPBE)", "signs": "differ, but only by RPBE's"}, "clean": {"rev-vdW-DF2": -0.72, "r²SCAN+rVV10": -0.8, "optB88-vdW": -0.75, "RPBE": -0.15}}, "rise_from_the_clean_face_eV": {"rev-vdW-DF2": 0.58, "r²SCAN+rVV10": 0.52, "optB88-vdW": 0.66, "RPBE": 1.05, "range": "0.53 eV, 75% of their mean size (0.14 eV without RPBE)", "signs": "agree"}, "in_rev-vdW-DF2": {"bonded": "Si to 1 Ni and 1 Si; H to 1 Ni", "bonded_on_the_clean_face": "Si to 1 Si", "bonds_to_the_slab_Å": {"Si5–Si(s)": [2.33], "Si5–Ni(s)": [2.35], "H7–Ni(s)": [1.61]}, "own_bonds_Å": {"C1–H2": 1.1, "C1–H3": 1.1, "C1–H4": 1.1, "C1–Si5": 1.89, "Si5–H6": 1.5, "Si5–H7": 1.62}, "bader_charge_e": -0.01, "bader_charges_e": {"C1": -0.69, "H2": 0.02, "H3": 0.02, "H4": 0.01, "Si5": 1.82, "H6": -0.65, "H7": -0.53}, "work_function_eV": {"the_layer_alone": 4.12, "with_it": 3.96}, "wavenumbers_cm-1": "90 153 167 215 238 290 500 629 676 726 752 861 1221 1381 1403 1412 1598 2124 2943 3015 3038", "to_the_nearest_spectators_Å": ["H6–H(l) 2.01", "H3–H(l) 2.10", "H7–C(l) 2.52"], "structure_Å": "C1 0.00 0.00 3.11; H2 0.86 -0.37 3.68; H3 -0.59 -0.87 2.78; H4 -0.61 0.63 3.77; Si5 0.62 1.00 1.63; H6 1.56 2.04 2.17; H7 -0.71 1.87 1.31; Si(s) 0.97 -0.08 -0.40; Ni(s) -0.53 1.74 -0.28; H(l) 2.98 3.44 1.95; H(l) -2.52 -1.58 2.37; C(l) -1.63 4.15 1.87"}, "run_times": ["a search for a fragment's layers with the learned potential PET-MAD (154 atoms): 2,962 s on 16 vCPUs (AMD EPYC).", "anneals by molecular dynamics, and relaxations with a learned potential, and not DFT (114 atoms): 121 s on one shared H100.", "relaxations with a learned potential, and not DFT, 2 runs (114 to 121 atoms): 2 s each on one shared H100.", "rev-vdW-DF2 relaxation of a slab in our DFT code, 9 runs (114 to 121 atoms): 107 to 373 s each on 16 vCPUs (AMD EPYC, Intel Xeon).", "rev-vdW-DF2 single point on a slab in our DFT code, with a search for lower electronic states, 3 runs (114 to 121 atoms): 39 to 1,181 s each on 16 vCPUs (AMD EPYC, Intel Xeon).", "a search for a fragment's poses with the learned potential PET-MAD (97 atoms): 258 s on 16 vCPUs (AMD EPYC).", "a search for a fragment's poses among spectators with the learned potential PET-MAD (121 atoms): 608 s on 16 vCPUs (Intel Xeon).", "r²SCAN+rVV10 single point on a slab in our DFT code, with a search for lower electronic states, 2 runs (114 to 121 atoms): 222 to 516 s each on 16 vCPUs (AMD EPYC, Intel Xeon).", "optB88-vdW single point on a slab in our DFT code, with a search for lower electronic states, 2 runs (114 to 121 atoms): 71 to 154 s each on 16 vCPUs (AMD EPYC, Intel Xeon).", "RPBE single point on a slab in our DFT code, with a search for lower electronic states, 2 runs (114 to 121 atoms): 58 to 73 s each on 16 vCPUs (AMD EPYC).", "rev-vdW-DF2 force constants of an adsorbate by finite differences in our DFT code, 2 runs (121 atoms): 426 to 708 s each on 16 vCPUs (AMD EPYC, Intel Xeon)."]}